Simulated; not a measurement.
{"formula": "Sr2Pd4InGa3", "space_group": "P-4m2", "property": "relaxed structure and formation energy", "method": {"name": "r²SCAN", "program": "dft", "known_error": "On alloys and other crystals with few anions or none in our tests, it missed measured formation enthalpies by 0.05 eV per atom and volumes by 1.5% on average. Its competing phases and elements may have used any of our builds. Put on one zero, their energies agreed within 0.13 meV per atom in nine of ten, but about one magnetic run in fifty ended in another state."}, "notes": ["A learned potential took the relaxation's first steps, and DFT finished it. No distortion of lower symmetry was looked for, except any that an order of spins or orbitals brings, so the crystal may be unstable against one.", "The hull is built from a list of measured and predicted phases of these elements, in the same method. Most of those were relaxed by a learned potential and then loosely by DFT, which in a few left the potential's cell as it was.", "In our tests the cohesive energies of 22 transition metals missed by 0.4 eV per atom on average, and a compound carries its elements' errors in proportion.", "The states at the Fermi level are averaged over about 0.1 eV.", "A label such as Pd1 counts that element's sites, in the structure's order.", "Our list of phases has no other structure of this formula, so none was compared."], "structure": {"cell": {"a": 4.486, "c": 10.309}, "sites": [["Sr", "2g", 0, 0.5, 0.2385], ["Pd", "1a", 0, 0, 0], ["Pd", "1b", 0.5, 0.5, 0], ["Pd", "2g", 0, 0.5, 0.6415], ["In", "1c", 0.5, 0.5, 0.5], ["Ga", "1d", 0, 0, 0.5], ["Ga", "2g", 0, 0.5, 0.8857]], "relaxed_in": "r²SCAN", "before_relaxation": {"source": "a calculated one from the Alexandria database", "space_group": "P-4m2", "cell": {"a": 4.492, "c": 10.557}, "sites": [["Sr", "2g", 0, 0.5, 0.2381], ["Pd", "1a", 0, 0, 0], ["Pd", "1b", 0.5, 0.5, 0], ["Pd", "2g", 0, 0.5, 0.6434], ["In", "1c", 0.5, 0.5, 0.5], ["Ga", "1d", 0, 0, 0.5], ["Ga", "2g", 0, 0.5, 0.8838]]}}, "values": {"formation_energy_eV_per_atom": -0.735, "energy_above_hull_meV_per_atom": 38, "cohesive_energy_eV_per_atom": 3.83, "band_gap_eV": 0.0, "states_at_fermi_level_per_eV_per_atom": 0.5, "unenhanced_sommerfeld_coefficient_mJ_per_K2_per_mol_of_atoms": 1.17, "density_g_per_cm3": 7.4, "volume_Å3_per_atom": 20.74, "magnetic_order": "none", "dimensions_of_bonding": 3, "is_polar": false, "nearest_neighbours_Å": {"Pd–Ga": 2.52, "Pd–In": 2.68, "Sr–Pd": 3.33}, "neighbours": {"Sr": "8 Pd (4 at 3.33 and 4 at 3.40 Å), 7 Ga (4 at 3.42, 2 at 3.51 and 1 at 3.64 Å) and 2 In at 3.51 Å", "Pd1 and Pd2": "4 Ga at 2.53 Å, 4 Pd at 3.17 Å and 4 Sr at 3.33 Å", "Pd3": "3 Ga (1 at 2.52 and 2 at 2.68 Å), 2 In at 2.68 Å and 4 Sr at 3.40 Å", "In": "4 Pd at 2.68 Å, 4 Ga at 3.17 Å and 4 Sr at 3.51 Å [distorted cuboctahedron]", "Ga1": "4 Pd at 2.68 Å, 4 In at 3.17 Å and 4 Sr at 3.51 Å [distorted cuboctahedron]", "Ga2": "5 Pd (1 at 2.52 and 4 at 2.53 Å) and 5 Sr (4 at 3.42 and 1 at 3.64 Å)"}, "shortest_distances_of_other_pairs_Å": {"Ga–Ga": 3.95}, "lowest_mixture_of_other_formulas": [{"formula": "SrPd3Ga2", "space_group": "P6/mmm", "share_of_atoms": 0.8, "formation_energy_eV_per_atom": -0.812, "structure_is_from": "OQMD"}, {"formula": "SrIn2", "space_group": "P6_3/mmc", "share_of_atoms": 0.15, "formation_energy_eV_per_atom": -0.621, "structure_is_from": "the Materials Project"}, {"formula": "SrGa2", "space_group": "P6/mmm", "share_of_atoms": 0.05, "formation_energy_eV_per_atom": -0.602, "structure_is_from": "the Materials Project"}], "energy_above_that_mixture_meV_per_atom": 38}, "notes_on_the_results": {"notes": ["The formation energy is relative to fcc Sr (ferromagnetic in r²SCAN, unlike the real metal; the moments lower that metal by about 8 meV per Sr atom), fcc Pd (ferromagnetic in r²SCAN, unlike the real metal; the moments lower that metal by about 10 meV per Pd atom), tetragonal In and α-Ga.", "No lower state came from starting with parallel or opposed spins."]}, "run_times": {"relaxation_and_ground_state": ["The learned potential PET-MAD, first guess at the structure, which DFT may not use (10 atoms): 12 s on 4 vCPUs (AMD EPYC).", "r²SCAN single point, 11 runs (10 atoms): from 11 s (196 k-points, light settings) to 33 s (432 k-points) on 4 vCPUs (AMD EPYC), summing to 3.8 min.", "r²SCAN single point, 2 runs (20 atoms, spin-polarised, light settings): 14 s (98 k-points) and 22 s (96 k-points) on 16 vCPUs (AMD EPYC).", "r²SCAN relaxation, 2 runs (10 atoms): 13 s (196 k-points, 4 steps) and 23 s (432 k-points, 5 steps) on 16 vCPUs (AMD EPYC).", "r²SCAN single point with band energies (10 atoms, 216 k-points, bands at 121 k-points): 16 s on 16 vCPUs (AMD EPYC).", "Together these used 39 vCPU-minutes."]}}